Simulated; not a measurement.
{"formula": "SrCr2O4", "space_group": "Pmmn", "property": "pair of antisites", "of": {"defect": "Cr and Sr on each other's sites", "charge": 0}, "method": {"name": "r²SCAN+U (U = 1 eV on Cr) supercell, relaxed in a fixed cell", "program": "dft", "known_error": "It wasn't checked against measurement; in our tests larger cells changed it by up to 0.52 eV, and may change it by more where the two atoms aren't neighbours or leave their sites."}, "notes": ["Two nearby atoms of unlike elements, from among Cr and Sr, were exchanged in an antiferromagnetic supercell of 112 atoms that repeats every 11.8 Å, and all atoms were relaxed in the fixed cell.", "Only the neutral defect was calculated, though in a crystal with a gap a charged one may cost less.", "An element's sites are numbered in the order in which the structure lists them.", "The remaining notes are on the crystal's structure and ground state.", "In our tests on oxides, the gap in r²SCAN with a U missed measured ones by 0.5 eV on average, and was about as often too wide as too narrow.", "r²SCAN+U can choose the wrong magnetic order, or give one to a crystal that really has none."], "caution": "Some of these results are doubtful; see the notes after them.", "values": {"energy_to_exchange_two_nearby_atoms_eV": 5.68}, "structure": {"origin_choice": 2, "cell": {"a": 5.88, "b": 11.648, "c": 5.133}, "sites": [["Sr", "2a", 0.25, 0.25, 0.1387], ["Sr", "2b", 0.25, 0.75, 0.4557], ["Cr", "4c", 0, 0, 0], ["Cr", "4e", 0.25, 0.0068, 0.5036], ["O", "4e", 0.25, 0.0915, 0.8346], ["O", "4e", 0.25, 0.5849, 0.1731], ["O", "8g", 0.003, 0.594, 0.6662]], "relaxed_in": "r²SCAN+U (U = 1 eV on Cr)", "starting_structure": "a measured one from the Crystallography Open Database"}, "ground_state": {"method": "r²SCAN+U", "program": "dft", "energy_above_hull_meV_per_atom": 0, "magnetic_order": "antiferromagnetic"}, "notes_on_the_results": {"notes": ["The cheapest pair is Cr1–Sr2 (4.28 Å), whose exchange takes 5.68 eV.", "The mean distance to the atoms that were nearest to each site goes from 2.01 to 2.33 Å with Sr on Cr1's site (6 O) and from 2.51 to 2.49 Å with Cr on Sr2's site (6 O, which end at 2.04 to 3.21 Å). Those atoms are each site's nearest before the swap, and needn't be so afterwards. The distances that shorten by 0.4 Å or more, to under 3.6 Å, are 1 Cr–O from 2.56 to 2.04 Å, 1 Cr–Sr from 4.24 to 3.59 Å, 1 O–Sr from 3.81 to 3.32 Å, 2 Cr–Cr from 4.01 to 3.55 Å, 2 Cr–O from 3.78 to 3.18 Å, 1 O–O from 3.64 to 3.19 Å and 1 more, which may include new bonds. One Cr atom moves by 0.7 Å.", "The exchanged atoms' moments: Cr +3.1 μB, against +2.4 on its own site. Each is counted in a sphere whose size follows the atom's shortest bond, so part of a change can come from that. It has a net moment of 2.00 μB. The crystal's gap in r²SCAN+U is 3.20 eV, and the swap leaves 1.0 empty states in it, about 0.5 eV above the valence band, and 2.0 empty states in it, about 2.6 eV above the valence band.", "With a U, electrons can settle in several states. Those beside the swap weren't fully searched, and no start moved an electron between atoms, so a lower state may have been missed.", "A learned potential (PET-OMat) gave DFT its first guesses, and found no other low minimum by pushing the atoms around this pair, leaving aside any in which it goes back. Also relaxed: Cr1–Sr2 (4.31 Å) from its first guess, 0.02 eV higher; Cr2–Sr1 (3.40 Å), 0.18 eV higher; Cr1–Sr1 (3.35 Å) from a pushed guess, 0.24 eV higher; Cr1–Sr2 (4.03 Å), 0.27 eV higher; Cr1–Sr1 (3.33 Å) from a pushed guess, 0.32 eV higher; Cr1–Sr2 (4.00 Å), 0.34 eV higher; Cr2–Sr2 (3.00 Å) from a pushed guess, 0.55 eV higher; Cr1–Sr1 (3.35 Å) from its first guess, 0.58 eV higher; Cr1–Sr1 (3.33 Å) from its first guess, 0.59 eV higher; Cr1–Sr2 (4.31 Å) from a pushed guess, 0.59 eV higher; Cr2–Sr2 (3.00 Å) from its first guess, 0.63 eV higher.", "The remaining notes are on the crystal's structure and ground state.", "In its magnetic order, a distortion shifts atoms by up to 0.04 Å, which is averaged out in the structure that is given."]}, "run_times": {"this_property": ["The learned potential PET-OMat, relaxations of a supercell with an antisite pair (112 atoms, 8 defect positions): 96 s on 16 vCPUs (AMD EPYC).", "r²SCAN+U relaxation in a fixed cell, 16 runs (112 atoms, 4 k-points, spin-polarised): from 2.0 min (14 steps) to 11 min (15 steps) on 16 vCPUs, summing to 64 min.", "r²SCAN+U single point, 16 runs (spin-polarised): from 33 s (112 atoms, 4 k-points) to 10 min (112 atoms, 3×3×3 k-mesh) on 16 vCPUs, summing to 35 min.", "r²SCAN+U single point (28 atoms, 16 k-points, spin-polarised): 55 s on 4 vCPUs (Intel Xeon).", "Together these used 27 vCPU-hours.", "Its runs, timed or not, include those on the perfect crystal."]}}